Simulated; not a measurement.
{"formula": "Hg2GeSiP4", "space_group": "I-4", "property": "surface energy and band edges", "of": {"face": "(1 0 1)", "terminations": ["P, with Ge at 0.42 Å beneath it as cut", "Hg, with P at 0.68 Å beneath it as cut"]}, "method": {"name": "r²SCAN on a slab", "program": "dft"}, "notes": ["The cut breaks 8.7 Hg–P (2.55 Å) and 2.9 Ge–P (2.34 Å) bonds per nm², for the two new faces together.", "The slab's two sides differ, so its energy and stress are their means, and any pair of numbers is in the order of the terminations.", "The slab is bare and stoichiometric. A learned potential (PET-OMat) chose its cut.", "The values leave out spin–orbit coupling."], "caution": "Some of these results are doubtful; see the notes after them.", "structure": {"cell": {"a": 5.691, "c": 10.748}, "sites": [["Hg", "2a", 0, 0, 0], ["Hg", "2c", 0, 0.5, 0.25], ["Ge", "2b", 0, 0, 0.5], ["Si", "2d", 0, 0.5, 0.75], ["P", "8g", 0.2124, 0.2562, 0.628]], "relaxed_in": "r²SCAN", "starting_structure": "a calculated one from the Open Quantum Materials Database", "slab": {"atoms": 32, "thickness_A": 20.1, "surface_cell": {"a": 5.69, "b": 6.71, "gamma": 115.1}}}, "values": {"mean_surface_energy_J_per_m2": null, "ionisation_energy_eV": null, "electron_affinity_eV": null}, "ground_state": {"method": "r²SCAN", "program": "dft", "energy_above_hull_meV_per_atom": 4, "magnetic_order": "none"}, "notes_on_the_results": {"notes": ["As cut, the slab has an electric field inside, from a polar cut or from charge that passes between its sides, and it wasn't relaxed. Another termination of this face needn't have one. Such a field tilts a slab's levels, and makes its energy depend on its thickness. So its figures are unreliable, and none is given as a value.", "The remaining notes are on the crystal's structure and ground state.", "Without spin–orbit coupling, a narrow gap in r²SCAN of a compound of Sb, Te, Hg or Tl can be too wide as well as too narrow."], "on_the_method": {"known_error": "None applies, since it gives no value."}}, "run_times": {"this_property": ["The learned potential PET-OMat, first guess at the structure, which DFT may not use (8 atoms): 7 s on 4 vCPUs (Intel Xeon).", "The learned potential PET-OMat, screening and relaxations of candidate slabs, 4 runs (at most 128 atoms): from 80 s (1 face) to 6.0 min (14 faces) on 16 vCPUs, summing to 11 min.", "r²SCAN single point, 26 runs: from 12 s (24 atoms, 25 k-points, cell with vacuum) to 5.1 min (96 atoms, 30 k-points, cell with vacuum) on 16 vCPUs (AMD EPYC), summing to 28 min.", "r²SCAN single point, 3 runs: from 19 s (8 atoms, 225 k-points) to 27 s (24 atoms, 9 k-points, cell with vacuum) on 4 vCPUs (AMD EPYC), summing to 67 s.", "r²SCAN single point (16 atoms, 702 k-points): 94 s on 16 vCPUs (AMD EPYC).", "r²SCAN single point, 2 runs: 13 s (8 atoms, 175 k-points) and 26 s (16 atoms, 108 k-points) on 4 vCPUs.", "r²SCAN relaxation in a fixed cell, 4 runs (cell with vacuum): from 31 s (24 atoms, 16 k-points, 7 steps) to 67 s (64 atoms, 8 k-points, 7 steps) on 16 vCPUs (AMD EPYC), summing to 3.2 min.", "r²SCAN single point with band energies, 2 runs (cell with vacuum): 52 s (40 atoms, 25 k-points, bands at 20 k-points) and 2.0 min (64 atoms, 15 k-points, bands at 22 k-points) on 16 vCPUs (AMD EPYC).", "r²SCAN single point with band energies (8 atoms, 5×5×5 k-mesh, bands at 1 k-point): 10 s on 4 vCPUs (AMD EPYC).", "HSE06 single point with band energies (8 atoms, 5×5×5 k-mesh, bands at 2 k-points): 23 s on 16 vCPUs (AMD EPYC).", "HSE06 single point, 2 runs (cell with vacuum): 48 s (24 atoms, 9 k-points) and 2.3 min (48 atoms, 6 k-points) on 16 vCPUs (AMD EPYC).", "Together these used 13 vCPU-hours.", "These runs were for 7 cuts of its faces together."]}}